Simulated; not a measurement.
{"formula": "Ag3Mn2Cl8", "space_group": "C2/m", "property": "orbital make-up of the electronic states", "method": {"name": "r²SCAN+U+rVV10 (U = 1.7 eV on Mn), with Löwdin's projections of the states", "program": "our DFT code", "known_error": "In our tests on eleven compounds of Cr to Ni, VASP's U, which acts on other orbitals than our DFT code's, gave the d states 1 to 9 points more of the valence edge, in one made the lowest empty state another band's, and moved the d states' centre up by up to 0.4 eV and the anion's p down by up to 0.6 in the five where those were compared, while another choice of orbitals often changes a share by 10 to 60% of itself."}, "notes": ["Our DFT code projects the states on free atoms' orbitals, made orthogonal by Löwdin's method, and our own script averages over energy, so counts and shares are approximate.", "A shell's centre is the mean energy of the middle 80% of its filled states, over all its element's atoms, and its marks are the means around their 10% and 90% points. Its count includes its share of the bonds, so a formally empty shell has one too.", "Energies are from the Fermi level, and states are counted down to −12 eV, or −17 for Cl 3p. A shell may have gaps between its marks, so its centre is a mean and needn't be a level. Weight in a distant band can pull a mark far out, and the centre too.", "The U lowers the filled states of the shell that it acts on and raises the empty ones, so these figures depend on its size.", "Densities of states are of both spins, and are converged to about 5%, except beside narrow peaks and in dips. Those at the Fermi level are averaged over about 0.1 eV, so beside a steep edge they take in its tail.", "The rest of the states lies in shells that aren't named, such as most elements' outer s, or in no orbital, as between the atoms. Most metals' empty p shells aren't projected on, so their neighbours' counts and shares take in part of that weight.", "The remaining notes are on the crystal's structure and ground state.", "r²SCAN+U+rVV10 can choose the wrong magnetic order, or give one to a crystal that really has none."], "caution": "The crystal's structure or ground state is in some doubt; see the notes after the results.", "structure": {"cell": {"a": 12.478, "b": 7.448, "c": 6.365, "beta": 94.95}, "sites": [["Ag", "2a", 0, 0, 0], ["Ag", "4h", 0, 0.2428, 0.5], ["Mn", "4i", 0.2642, 0, 0.0062], ["Cl", "4i", 0.1263, 0, 0.6712], ["Cl", "4i", 0.3906, 0, 0.3218], ["Cl", "8j", 0.1477, 0.2423, 0.1627]], "relaxed_in": "r²SCAN+U+rVV10 (U = 1.7 eV on Mn)", "starting_structure": "a calculated one from the Alexandria database"}, "values": {"filled_shells": {"Ag 4d": {"electrons_per_atom": 9.8, "centre_eV": -2.52, "lower_mark_eV": -4.3, "upper_mark_eV": -0.9}, "Mn 3d": {"electrons_per_atom": 5.2, "centre_eV": -3.46, "lower_mark_eV": -4.9, "upper_mark_eV": -1.4}, "Cl 3p": {"electrons_per_atom": 5.6, "centre_eV": -3.03, "lower_mark_eV": -4.9, "upper_mark_eV": -0.9}}, "states_at_the_fermi_level_per_eV_per_atom": 0.38, "mean_states_per_eV_per_atom_in_ranges_from_the_fermi_level": {"−1.5 to 0 eV": 0.75, "−0.3 to 0 eV": 0.33, "0 to 0.3 eV": 0.25, "0 to 1.5 eV": 0.049}, "shares_at_the_fermi_level_percent": {"Cl 3p": 56, "Ag 4d": 36, "Mn 3d": 6, "the rest": 2}, "states_at_the_fermi_level_per_eV_per_atom_of_its_element": {"Ag 4d": 0.6, "Mn 3d": 0.15, "Cl 3p": 0.35}}, "ground_state": {"method": "r²SCAN+U+rVV10", "program": "our DFT code", "energy_above_hull_meV_per_atom": 41, "magnetic_order": "ferromagnetic"}, "notes_on_the_results": {"notes": ["Within 1.5 eV of the Fermi level the density of states, per eV and atom and averaged over about 0.1 eV, is highest (1.22) at the lower end of that range. Within 1.5 eV of the Fermi level it is lowest (0.000) at the upper end of that range.", "The remaining notes are on the crystal's structure and ground state.", "The crystal's relaxation moved far from the starting structure.", "The electrons with a U may settle in several states, and this is the lowest that a search found in this cell.", "The crystal comes out as a metal with its U, which suits insulators: a U favours moments, and an order of charges or orbitals that would open a gap can be missed."]}, "run_times": {"this_property": ["Our DFT code, r²SCAN+U+rVV10 single point with density of states (13 atoms, 6×6×6 k-mesh, 11×11×11 k-mesh for the density of states, spin-polarised): 3.1 min on 16 vCPUs (Intel Xeon)."]}}